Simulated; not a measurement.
{"film": "amorphous In–Ga–Zn oxide (In:Ga:Zn = 1:1:2)", "defect": "an oxygen vacancy", "method": "Plane-wave PAW DFT in VASP 6.6.1, with the potentials In_d, Ga_d_GW, Zn, O and H, at 450 eV, in a periodic amorphous cell of about 72 metal atoms, made self-consistent at the one k-point (¼, ¼, ¼). Each run begins with a rough one in PBEsol, which in a charged cell gives a BRMIX warning, as it starts from neutral atoms. Every run is a single point at a structure that r²SCAN relaxed in our DFT code, in a cell that a learned potential had quenched. A defect's structure is a minimum from a search about one site. It needn't be the lowest there, nor its charge the stable one. The cell has one defect for about 100 O, and a uniform background cancels any charge. Its O are matched to the perfect film's by the least movement, which also names any vacant site, and a distance from the defect is from the nearest of that site and its H. r²SCAN and LAK are meta-GGAs, and HSE06 is a screened hybrid. A shift is a core electron's binding energy, as XPS sees it, less its element's mean in the perfect cell. An initial-state shift has no hole, and is that of the depth of r²SCAN's 1s level, for the metals too. A shift with the hole comes from the cost in total energy of taking an electron from one atom's O 1s, In 3d, Ga 2p or Zn 2p shell and out of the cell, while the valence electrons relax, without spin, and the atoms and the other core electrons are held. That cost less the 1s level's depth is set against its mean over eight O, or two atoms of that metal, drawn at random from the perfect cell, and the difference is added to the initial-state shift. A defect's cell is aligned with the perfect one on the levels of the half of the atoms that lie furthest from the defect. The atoms described are any hydroxyl's O, the nearest metal to any H on metal and, where electrons are trapped, the nearby metal or pair of metals whose spheres gain most s electrons in r²SCAN. Beside an H, those must also match the metals that hold the electrons in our DFT code. If that leaves no O or no metal, the most changed one is added, which is that within 4 Å whose 1s level the defect moves most, up or down. In, Ga and Zn count as bonded to O within 2.65, 2.35 and 2.5 Å, and to H within 2.45, 2.2 and 2.25, and H to O within 1.3.", "film's_making": "The film is modelled by 8 cubic, periodic and stoichiometric cells of 162 atoms, with no surface and no hydrogen of their own. A learned potential cooled each from a melt, at 30 K/ps from 1,900 to 700 K, at no pressure. Most compositions were cooled more slowly, but those like this one then tend to crystallise. r²SCAN relaxed the cells to zero pressure, though a cube keeps a shear stress of about 1 GPa, and aged them: it put a vacancy (neutral, and +2) or a proton at each O, or a hydride beside each metal atom, relaxed, undid that and relaxed again, and kept any form that was over 0.04 eV lower with no O–O or metal–metal bond. A wider search can still find lower ones. A sputtered or ALD film isn't made so, and its structure may differ.", "known_errors": "An initial-state shift can have the wrong sign beside a defect: in our first 450 or so defects, r²SCAN's hole added 0.4 to 1.0 eV at a hydroxyl, and took 0.3 to 1.0 eV from a metal with trapped electrons, 0.2 ± 0.1 from a hydride's metal and 0.1 ± 0.2 from an O beside a vacancy. Beside a charged defect that was alone, with no free carriers, the shifts would be roughly 0.2 eV higher for each positive charge and lower for each negative one, which can be 100% of them, and that isn't added. The few drawn atoms leave the zero of the shifts with a hole unsure by about 0.04 eV, or 8% of a shift of 0.5 eV. In five defects' cells, a cutoff of 600 eV or four k-points moved r²SCAN's shifts by at most 0.01 eV, or 2% of their mean size. Between gases, such shifts were within about 5% of those of PySCF with all electrons, though each metal had only two or three gases. No larger cell was tried, and no second code has repeated a film.", "lab_check": "Against hydroxyls' measured O 1s shifts in eight crystalline hydroxides and oxyhydroxides, r²SCAN's were 14% (0.16 eV) off on average, mostly too small, which passes our bar of 25%. LAK's and HSE06's were 12% off. In amorphous InGaZnO₄, ZnGa₂O₄ and ZnAl₂O₄, seven separations of O 1s from a metal's line, less the same in that metal's own oxide, were 92% (0.23 eV) off in r²SCAN, which misses that bar, though the sources themselves scatter by 0.1 to 0.3 eV. The shifts of metal–metal bonds in GaSe and InSe had the right sign and were 33% too small, but are too few for a test. No shift at a vacancy or a hydride was checked.", "series": "XPS shifts: oxygen vacancies in amorphous In–Ga–Zn oxide (In:Ga:Zn = 1:1:2)", "cell": {"name": "cell 2, site 103", "atoms_with_no_defect": "In18 Ga18 Zn36 O90", "side_Å": 12.79, "film's_density_g/cm³": 5.67}, "charge": "+2", "metals_about_the_vacant_site_in_the_perfect_film": "InGaZn2", "atoms_within_4_Å_of_the_defect_or_described_below,_by_their_numbers_in_this_cell,_xyz_in_Å": "the vacant site: 0.00 0.00 0.00; Zn 53: -1.57 1.59 0.92; O 140: -2.31 0.52 -0.52; In 16: 1.80 1.67 -0.11; Zn 39: 1.02 -0.71 -2.45; O 85: 2.39 0.45 1.47; O 86: 0.09 2.67 0.96; Zn 52: 1.80 -1.46 1.79; Ga 33: -1.31 -0.99 2.46; O 73: 2.33 0.54 -1.81; O 88: 0.78 2.61 -1.67; O 109: -1.56 0.73 2.74; O 82: 0.20 -2.38 -2.20; O 150: -2.37 -1.88 1.26; O 104: 2.09 -2.65 0.29; O 98: 0.21 -1.82 2.88; In 9: -3.61 -1.07 -0.36; Ga 22: 1.11 -3.47 -1.06; Ga 24: -2.99 1.82 -1.65; O 87: 0.41 0.55 -3.83", "about_this_form": ["The film doesn't go back once this defect is undone, so its changes include a lasting rearrangement."], "atoms": [{"line": "O 1s of atom 98", "is": "the most changed O within 4 Å", "neighbours_(and_how_many_O_each_metal_has)": "Ga at 1.78 Å (3 O), Zn at 1.96 Å (4 O), Zn at 2.02 Å (4 O)", "from_the_defect_Å": 3.41, "in_the_perfect_film": "Ga at 1.80 Å (4 O), Zn at 1.91 Å (4 O), Zn at 1.95 Å (4 O)", "moved_from_there_Å": 0.41, "initial-state_shift_in_r²SCAN_eV": 0.49, "of_which_the_change_from_the_perfect_film_eV": 0.69, "shift_with_the_hole_eV": {"r²SCAN": 0.55, "LAK": 0.57, "HSE06": 0.57}}, {"line": "Ga 2p of atom 33", "is": "the most changed metal within 4 Å", "neighbours": "O at 1.77, 1.78 and 1.83 Å; nearest metal Ga at 2.90 Å", "from_the_defect_Å": 2.96, "in_the_perfect_film": "O at 1.80, 1.84, 1.88 and 1.89 Å; nearest metal Zn at 2.69 Å", "moved_from_there_Å": 1.16, "initial-state_shift_in_r²SCAN_eV": 1.08, "of_which_the_change_from_the_perfect_film_eV": 1.07, "shift_with_the_hole_eV": {"r²SCAN": 1.03, "LAK": 1.03, "HSE06": 1.15}}], "other_atoms_within_4_Å": {"columns": "the atom (and its neighbours), its distance from the defect in Å, its initial-state shift in r²SCAN, and the change in that from the perfect film, in eV", "rows": ["Zn 53 (4 O, was 5 O) 2.42 0.45 0.64", "O 140 (InGaZn) 2.42 -0.04 0.52", "In 16 (5 O, was 6 O) 2.45 -0.05 0.33", "Zn 39 (4 O) 2.75 0.12 0.48", "O 85 (InGaZn2) 2.84 0.07 -0.01", "O 86 (In2GaZn) 2.84 0.56 0.50", "Zn 52 (4 O) 2.93 0.09 0.24", "O 73 (InGaZn2) 3.00 -0.27 0.45", "O 88 (In2Ga) 3.19 -0.83 0.24", "O 109 (GaZn2, was Ga2Zn) 3.24 0.50 0.65", "O 82 (InGaZn) 3.25 -0.14 0.07", "O 150 (InGa2) 3.28 1.00 0.21", "O 104 (Ga2Zn) 3.39 0.35 0.12", "In 9 (5 O) 3.78 0.57 0.41", "Ga 22 (4 O) 3.79 -0.17 -0.09", "Ga 24 (4 O) 3.87 0.03 -0.07", "O 87 (InGaZn2) 3.89 -0.52 0.00"]}, "initial-state_shifts_in_r²SCAN_of_the_cell's_89_O": {"mean_change_from_the_perfect_film_of_the_11_within_4_Å_eV": 0.31, "greatest_eV": {"here": 1.0, "at_the_same_sites_in_the_perfect_film": 0.83}, "number_over_+0.8_eV": {"here": 2, "at_the_same_sites_in_the_perfect_film": 2}}, "rough_addition_to_the_shifts_beside_the_defect_if_it_were_alone,_with_no_background_or_free_carriers,_as_a_point_charge_in_the_film's_calculated_static_permittivity_eV": 0.46, "mean_seconds_for_one_hole_on_16_vCPUs,_with_the_last_two_starting_from_r²SCAN's_orbitals": {"the start in PBEsol": 270, "r²SCAN": 388, "LAK": 445, "HSE06": 2582}, "run_times": ["r²SCAN ground state, with core levels and field gradients, in VASP, 2 runs (161 to 162 atoms): 488 to 608 s each on 16 vCPUs (AMD EPYC, Intel Xeon).", "single points with a core hole in r²SCAN, then LAK, then HSE06, in VASP, 2 runs (161 atoms): 3,662 to 3,712 s each on 16 vCPUs (AMD EPYC, Intel Xeon).", "LAK ground state, with core levels and field gradients, in VASP (161 atoms): 752 s on 16 vCPUs (Intel Xeon).", "HSE06 ground state, with core levels and field gradients, in VASP (161 atoms): 2,965 s on 16 vCPUs (AMD EPYC)."]}